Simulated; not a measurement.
{"step": "SiClI3* → SiI3* + Cl*", "face": "tetragonal MoSi₂(112)", "about": "Part of a network of reactions for the thermal atomic layer deposition of MoSi2 on itself. The slab was cut from the crystal at rev-vdW-DF2's lattice (a = 3.215, c = 7.867 Å), and is 8.3 Å thick, with its lowest 57% of atoms held and Si outermost. In rev-vdW-DF2 it had the lowest surface energy of 19 endings of 9 low-index faces that aren't polar, each in its smallest cell, at chemical potentials midway between those of the film's equilibria with its two neighbouring solids. In rev-vdW-DF2's tests of this slab with Cl, CO and an adatom, a finer k-mesh than the energies' moved an energy of adsorption by up to 0.02 eV (1.8%), a wider cell (where the site was the same) by 0.03 eV (2.3%), and more held layers by 0.09 eV (7.4%), where the percentages are of those energies' mean size. Its outer atoms shift off their symmetric places, in patterns that lie within 0.02 eV a cell of one another. The film is taken to be this form of the crystal, though it may grow in another, or be amorphous.", "method": "Plane-wave PAW DFT in our DFT code. rev-vdW-DF2 made the structures and vibrations, from starts that learned potentials proposed, and r²SCAN+rVV10, optB88-vdW and RPBE are single points on those structures. optB88-vdW is close kin to rev-vdW-DF2, so their agreement shows little, and RPBE has no dispersion, so it binds large fragments too weakly. A star marks what is adsorbed. Each fragment is alone in its cell on a clean face, where a film that grows is crowded and rough. Energies are electronic, with no zero-point energy unless they say so. The slab is Mo24Si60, with its lowest 48 atoms held, in a cell of 1.24 nm² by 27.5 Å, with a dipole correction. Its k-mesh is 2×2 shifted for structures and 3×3 for energies, which are extrapolated from a Gaussian smearing of 0.2 eV. Each energy had a search for lower electronic states. rev-vdW-DF2's also tested for a magnet, and the other methods have spin only where it found one. Wavenumbers are with the slab held still, so by the reduced mass the stretch of a bond to one of its atoms is too low, by up to about half where that atom is much the lighter. Reactants and products are each at their lowest found, and apart, from runs that aren't among those timed here. For a metal complex that any cycle doses, a whole silane, H2, O2, O3 and N2O, that is only among the forms in which it lands from the gas. Free molecules and solids were relaxed in rev-vdW-DF2 too, in cells and meshes of their own, and each method has one cutoff for them and the slab. Atoms count as bonded within 1.22 times the sum of their covalent radii plus 0.1 Å, and hollows of different stacking aren't told apart.", "search": "The learned potential PET-MAD began 36 scans and 80 guesses with the bonds half made, and refined the lowest. Another learned potential climbed from 32 copies of the lowest tops. A second search began from a low pose of SiClI3* that DFT had relaxed, and DFT also tried pulling that apart. DFT tried 3 of the lowest paths, and a lower one may exist. Moves between sites and conformers are taken to be faster than the step. One calculator jumped between all these structures, which is the likely cause of any warning on its trajectory's energy.", "known_errors": ["Against 15 barriers of small molecules on Ru, Rh, Ir and NiAl, derived from measurements (three are those of functionals that match molecular beams, one of them RPBE), the mean absolute error was 0.41 eV (46% of the mean size) in rev-vdW-DF2, 0.50 (55%) in r²SCAN+rVV10, 0.35 (39%) in optB88-vdW and 0.16 (18%) in RPBE. On average rev-vdW-DF2 put the 7 from the gas 0.56 eV (77%) too low, the 5 splittings on the surface 0.29 eV (31%) too low and the 3 recombinations 0.28 eV (22%) too high. In rev-vdW-DF2, 29 differences between them of over 0.2 eV (0.87 on average) were 58% off, and 86% had the right sign. So rev-vdW-DF2 missed our pass mark (0.2 eV and 25%, with differences under 50% off and 85% right in sign). RPBE met it. Trends between faces are barely tested. No measured case had a halogen, a precursor or a large ligand, or was on Mo or a silicide.", "A random 162 steps were searched again on PET-MAD alone, about three times as hard and from another seed. In rev-vdW-DF2 its top was over 0.1 eV lower (about 14% of a typical barrier) in 24, and that much higher in 11. Only 10 of the lower ones were converged saddles that lead to the products, and those were at most 0.5 eV lower.", "As a test of the program alone, VASP made r²SCAN+rVV10 single points on the same structures for 1099 steps of smaller fragments without spin. Its barriers differed from our DFT code's by a mean 0.004 eV (0.6% of their mean size), and by at most 0.03."], "outcome": "The top is a saddle that was converged on DFT's forces, with a negative curvature along its mode. DFT relaxations from its two sides gave the structures before and after it. Those could stop at 0.05 eV/Å, so either may be a shelf and no true minimum. It's the highest point of a path of several stages, not all of which DFT followed. The Cl–Si distance is already 2.98 Å in the minimum before this saddle, which is past what counts as a bond. ", "top_above_the_reactants_eV": {"r²SCAN+rVV10": 0.95, "optB88-vdW": 0.81, "RPBE": 0.76}, "top_above_the_free_molecule_eV": {"rev-vdW-DF2": -1.13, "r²SCAN+rVV10": -0.93, "optB88-vdW": -1.27, "RPBE": 0.08, "range": "1.35 eV, 158% of their mean size (0.34 eV without RPBE)", "signs": "differ, but only by RPBE's"}, "reaction_energy_eV": {"r²SCAN+rVV10": -0.58, "optB88-vdW": -0.38, "RPBE": -0.58, "signs": "agree"}, "rates": {"about": "By transition-state theory, at kT/h over the highest in free energy of the top and the two sides, with no tunnelling, diffusion or count of equivalent paths. Where two fragments meet, a constant is per site, and is to be multiplied by both coverages. The adsorbate's atoms vibrate harmonically on a rigid slab, with imaginary modes and those under 50 cm⁻¹ raised to that, which understates the entropy of what is loosely bound.", "°C": [200, 300, 400], "forward": {"rev-vdW-DF2_zero_point_change_to_the_top_eV": 0.0, "rev-vdW-DF2_prefactor_over_the_top_at_300_°C_per_s": "1.2e+12", "log10_rate_constant_per_s": {"rev-vdW-DF2": [3.0, 4.6, 5.7], "r²SCAN+rVV10": [2.0, 3.7, 5.0], "optB88-vdW": [3.5, 5.0, 6.0], "RPBE": [4.0, 5.4, 6.4], "range": [2.0, 1.7, 1.4], "range_without_RPBE": [1.5, 1.3, 1.0]}}, "backward": {"rev-vdW-DF2_zero_point_change_to_the_top_eV": -0.03, "rev-vdW-DF2_prefactor_over_the_top_at_300_°C_per_s": "4.3e+12", "log10_rate_constant_per_s": {"rev-vdW-DF2": [0.1, 2.3, 3.9], "r²SCAN+rVV10": [-3.4, -0.6, 1.4], "optB88-vdW": [0.2, 2.4, 3.9], "RPBE": [-1.4, 1.1, 2.8], "range": [3.6, 3.0, 2.5], "range_without_RPBE": [3.6, 3.0, 2.5]}}, "from_the_gas": {"about": "Of an ideal gas that is trapped at every collision, and then either leaves or takes this step, on 15 sites a nm².", "collisions_per_site_and_s_at_10_Pa": [3800.0, 3500.0, 3200.0], "log10_chance_per_collision": {"rev-vdW-DF2": [0.0, 0.0, 0.0], "r²SCAN+rVV10": [0.0, 0.0, 0.0], "optB88-vdW": [0.0, 0.0, 0.0], "RPBE": [-5.8, -5.4, -5.2], "range": [5.8, 5.4, 5.2], "range_without_RPBE": [0.0, 0.0, 0.0]}}}, "in_rev-vdW-DF2": {"apart": {"SiClI3*": "I to 1 Si (×3)", "Cl*": "Cl to 1 Si", "SiI3*": "Si to 1 Si"}, "along_the_path": {"before": {"eV_against_the_top_on_the_structures_mesh": -0.14, "parting_Cl1–Si2_Å": 2.98, "bonded": "Cl to 1 Si; Si to 1 Si; I to 1 Si"}, "top": {"eV_against_the_top_on_the_structures_mesh": 0.0, "parting_Cl1–Si2_Å": 3.03, "bonded": "Cl to 1 Si; I to 1 Si"}, "after": {"eV_against_the_top_on_the_structures_mesh": -0.89, "parting_Cl1–Si2_Å": 4.0, "bonded": "Cl to 1 Si; Si to 1 Si; I to 1 Si (×2)"}}, "at_the_top": {"bonds_to_the_slab_Å": {"Cl1–Si(s)": [2.13], "I5–Si(s)": [2.61]}, "own_bonds_Å": {"Si2–I3": 2.66, "Si2–I4": 2.53, "Si2–I5": 2.9}, "bader_charge_e": -1.11, "bader_charges_e": {"Cl1": -0.72, "Si2": 0.78, "I3": -0.4, "I4": -0.42, "I5": -0.34}, "work_function_eV": {"clean": 4.58, "with_it": 5.35}, "largest_move_of_a_slab_atom_Å": 0.19, "wavenumbers_cm-1": "19i 17 23 24 39 44 53 74 75 100 104 177 234 293 310", "structure_Å": "Cl1 0.00 0.00 2.21; Si2 2.60 -1.48 2.67; I3 4.50 0.38 2.90; I4 1.90 -1.70 5.09; I5 4.17 -3.92 2.64; Si(s) 0.27 -0.27 0.11; Si(s) 3.73 -3.68 0.07"}}, "notes": ["SiClI3* is taken as it lands from the gas, with no full bond from its Si to the slab. A form with one may be much lower, and may be the one in which it lands on another face."], "run_times": ["a search for a fragment's poses with the learned potential PET-MAD (89 atoms): 582 s on 16 vCPUs (AMD EPYC).", "a search for a step's saddles with the learned potential PET-MAD, 2 runs (89 atoms): 1,255 to 3,926 s each on 16 vCPUs (AMD EPYC).", "rev-vdW-DF2 search for a saddle and its ends in our DFT code, with the learned potential PET-MAD choosing the steps, 3 runs (89 atoms): 211 to 708 s each on 16 vCPUs (AMD EPYC, Intel Xeon).", "rev-vdW-DF2 relaxation of a slab in our DFT code (84 atoms): 23 s on 16 vCPUs (AMD EPYC).", "rev-vdW-DF2 single point on a slab in our DFT code, with a search for lower electronic states, 3 runs (84 to 89 atoms): 18 to 283 s each on 16 vCPUs (AMD EPYC).", "r²SCAN+rVV10 single point on a slab in our DFT code, with a search for lower electronic states, 2 runs (84 to 89 atoms): 123 to 157 s each on 16 vCPUs (AMD EPYC).", "optB88-vdW single point on a slab in our DFT code, with a search for lower electronic states, 2 runs (84 to 89 atoms): 34 to 50 s each on 16 vCPUs (AMD EPYC).", "RPBE single point on a slab in our DFT code, with a search for lower electronic states, 2 runs (84 to 89 atoms): 23 to 47 s each on 16 vCPUs (AMD EPYC).", "searches for saddles and their ends with a learned potential, and not DFT (89 atoms): 22 s on one shared H100.", "rev-vdW-DF2 force constants of an adsorbate by finite differences in our DFT code (89 atoms): 369 s on 16 vCPUs (AMD EPYC)."]}